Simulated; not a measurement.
{"formula": "Ba6MgIn3", "space_group": "P2_1/m", "property": "electric field gradients and quadrupole couplings", "method": {"name": "r²SCAN", "program": "dft", "known_error": "In our tests on 74 crystals, 83 quadrupole couplings of various elements lay typically 10% from the measured ones, and within 25% four times in five, though small ones can be far off."}, "notes": ["The gradients are for atoms at rest. Vzz is the tensor's principal value of largest size. A coupling is the size of eQVzz/h, for the isotope's tabulated quadrupole moment Q (Stone, IAEA, INDC(NDS)-0833, 2021). A site's number counts its element's sites in the structure's order.", "Spin–orbit coupling is left out, which can move the gradients at and beside In. In our tests it moved some heavy elements' by next to nothing, and Bi's in Bi₂Se₃ by over half."], "caution": "Some of these results are doubtful; see the notes after them.", "structure": {"cell": {"a": 10.925, "b": 5.953, "c": 13.564, "beta": 106.95}, "sites": [["Ba", "2e", 0.0292, 0.25, 0.4169], ["Ba", "2e", 0.2315, 0.25, 0.9995], ["Ba", "2e", 0.3698, 0.25, 0.3435], ["Ba", "2e", 0.3908, 0.25, 0.6222], ["Ba", "2e", 0.6773, 0.25, 0.1978], ["Ba", "2e", 0.8558, 0.25, 0.8195], ["Mg", "2e", 0.5322, 0.25, 0.9083], ["In", "2e", 0.1257, 0.25, 0.7279], ["In", "2e", 0.7166, 0.25, 0.523], ["In", "2e", 0.9675, 0.25, 0.1349]], "relaxed_in": "r²SCAN", "starting_structure": "a calculated one from the Alexandria database"}, "values": {"sites": {"Ba1": {"Vzz_1e21_V_per_m2": -1.87, "asymmetry": 0.98, "isotope": "137Ba", "quadrupole_coupling_size_MHz": 10.6, "highest_NQR_line_MHz": 6.12}, "Ba2": {"Vzz_1e21_V_per_m2": -2.46, "asymmetry": 0.0, "isotope": "137Ba", "quadrupole_coupling_size_MHz": 14.0, "highest_NQR_line_MHz": 7.01}, "Ba3": {"Vzz_1e21_V_per_m2": 2.63, "asymmetry": 0.7, "isotope": "137Ba", "quadrupole_coupling_size_MHz": 15.0, "highest_NQR_line_MHz": 8.08}, "Ba4": {"Vzz_1e21_V_per_m2": -4.56, "asymmetry": 0.14, "isotope": "137Ba", "quadrupole_coupling_size_MHz": 26.0, "highest_NQR_line_MHz": 13.1}, "Ba5": {"Vzz_1e21_V_per_m2": 3.49, "asymmetry": 0.51, "isotope": "137Ba", "quadrupole_coupling_size_MHz": 19.9, "highest_NQR_line_MHz": 10.4}, "Ba6": {"Vzz_1e21_V_per_m2": -3.87, "asymmetry": 0.5, "isotope": "137Ba", "quadrupole_coupling_size_MHz": 22.1, "highest_NQR_line_MHz": 11.5}, "Mg": {"Vzz_1e21_V_per_m2": 0.65, "asymmetry": 0.7, "isotope": "25Mg", "quadrupole_coupling_size_MHz": 3.11, "highest_NQR_line_MHz": 0.865}, "In1": {"Vzz_1e21_V_per_m2": -4.54, "asymmetry": 0.39, "Vzz_axis": "towards a neighbouring Ba", "isotope": "115In", "quadrupole_coupling_size_MHz": 84.8, "highest_NQR_line_MHz": 14.0}, "In2": {"Vzz_1e21_V_per_m2": -5.9, "asymmetry": 0.7, "Vzz_axis": "along b", "isotope": "115In", "quadrupole_coupling_size_MHz": 110, "highest_NQR_line_MHz": 17.6}, "In3": {"Vzz_1e21_V_per_m2": -9.26, "asymmetry": 0.46, "Vzz_axis": "at 61° to its shortest bond (to Ba)", "isotope": "115In", "quadrupole_coupling_size_MHz": 173, "highest_NQR_line_MHz": 28.3}}}, "ground_state": {"method": "r²SCAN", "program": "dft", "energy_above_hull_meV_per_atom": 68, "magnetic_order": "none"}, "notes_on_the_results": {"notes": ["By Löwdin's projections, In1's p orbital along the axis of Vzz holds 0.74 electrons, and the two across it 0.67 each on average; In2's p orbital along the axis of Vzz holds 0.79 electrons, and the two across it 0.76 each on average; In3's p orbital along the axis of Vzz holds 0.87 electrons, and the two across it 0.66 each on average. These counts move charge from anions to cations, so they compare only between sites with like neighbours, and to about 0.03 electron. In our tests such counts followed large changes of a gradient, but not always those of about 10%.", "At Ba1, Ba2, Ba3, Ba4, Ba5, Ba6 and Mg, a coarser mesh of k-points may change the gradient by up to a quarter, or by 0.04 × 10²¹ V/m² where it is small.", "Where the asymmetry is near 1, Vzz's sign and axis say little."]}, "run_times": {"this_property": ["r²SCAN single point with electric field gradients, 2 runs (20 atoms): 19 s (120 k-points) and 47 s (240 k-points) on 16 vCPUs.", "r²SCAN single point (20 atoms, 120 k-points): 39 s on 16 vCPUs (AMD EPYC).", "Together these used 28 vCPU-minutes."]}}